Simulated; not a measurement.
{"formula": "Zr5Sb3O", "space_group": "P6_3/mcm", "property": "Mössbauer parameters", "of": {"nucleus": "121Sb"}, "method": {"name": "r²SCAN", "program": "dft", "known_error": "In our tests its isomer shifts missed 16 measured ones by 0.5 mm/s on average, and its quadrupole couplings missed 83 measured ones of various elements, three of them Sb's, by 10% in the median."}, "notes": ["The parameters are for atoms at rest. Velocities are for the γ ray of 37.13 keV. The coupling is eQVzz, for the ground level's tabulated quadrupole moment Q of −543 mb (Stone, IAEA, INDC(NDS)-0833, 2021).", "The isomer shift is against InSb, from the density at the nucleus by a straight line that is fitted to the measured shifts of 16 sites. In our tests that line put InSb itself at +0.47 mm/s, and not at zero. How well it ranks similar crystals hasn't been tested.", "Spin–orbit coupling is left out, which can move the gradients at and beside Sb. In our tests it moved some heavy elements' by next to nothing, and Bi's in Bi₂Se₃ by over half.", "Where the asymmetry is near 1, the signs and Vzz's axis say little."], "values": {"sites": {"Sb": {"isomer_shift_mm_per_s": 1.98, "quadrupole_coupling_mm_per_s": 6.35, "Vzz_1e21_V_per_m2": 14.5, "asymmetry": 0.99}}}, "structure": {"cell": {"a": 8.378, "c": 5.81}, "sites": [["Zr", "4d", "1/3", "2/3", 0], ["Zr", "6g", 0.229, 0, 0.25], ["Sb", "6g", 0.6003, 0, 0.25], ["O", "2b", 0, 0, 0]], "relaxed_in": "r²SCAN", "starting_structure": "a calculated one from the Materials Project"}, "ground_state": {"method": "r²SCAN", "program": "dft", "energy_above_hull_meV_per_atom": 83, "magnetic_order": "none"}, "notes_on_the_results": {"notes": ["At Sb the asymmetry is so near 1 that the quadrupole coupling and Vzz have no sign.", "By Löwdin's projections, Sb's valence shell holds 1.46 s and 3.66 p electrons, of which the p orbital along the axis of Vzz holds 1.16 electrons, and the two across it 1.25 each on average. These counts move charge from anions to cations, so they compare only between sites with like neighbours, and to about 0.03 electron. In our tests an imbalance of under 0.2 electron followed the gradient poorly. In a few test crystals an s electron was worth about −19 mm/s of shift, and a p electron +1."]}, "run_times": {"this_property": ["r²SCAN single point with electric field gradients (18 atoms, 704 k-points): 12 s on 16 vCPUs (AMD EPYC).", "r²SCAN single point with electric field gradients (18 atoms, 324 k-points): 41 s on 4 vCPUs (Intel Xeon).", "r²SCAN single point (18 atoms, 324 k-points): 71 s on 4 vCPUs (Intel Xeon).", "Together these used 11 vCPU-minutes."]}}